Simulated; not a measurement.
{"formula": "Ba6P3S", "space_group": "P2_1/c", "property": "plasma frequency and Fermi velocity", "method": {"name": "r²SCAN+rVV10", "program": "The DFT code and BoltzTraP2 26.3.1", "known_error": "In our tests on 28 metals, its plasma frequencies missed the measured ones by 13% in the median and were mostly too high, most of all in the magnets Fe and FeSn, at 1.7 and 2.6 times the measured."}, "notes": ["BoltzTraP2 interpolated the bands from 4440 irreducible k-points. The sums over the Fermi surface are at 300 K, without spin–orbit coupling. The plasma frequency is Drude's, unscreened. All electrons are taken to have one mean free path λ, which isn't calculated. Correlations that make electrons heavier are left out.", "These are the figures of the magnetic order that is given, and can change much with that order.", "The remaining notes are on the crystal's structure and ground state.", "r²SCAN+rVV10 can give a metal moments that are too large, or that the real one lacks, and can choose the wrong order."], "caution": "The crystal's structure or ground state is in some doubt; see the notes after the results.", "values": {"plasma_frequency_eV": 0.95, "rms_fermi_velocity_1e5_m_per_s": 2.04, "resistivity_times_mean_free_path_1e-16_ohm_m2": 119, "lowest_plasma_frequency_eV": 0.84, "highest_plasma_frequency_eV": 1.08, "resistivity_times_mean_free_path_along_best_axis_1e-16_ohm_m2": 93.2, "resistivity_times_mean_free_path_along_worst_axis_1e-16_ohm_m2": 161, "spin_polarisation_of_current_percent": 77}, "structure": {"cell": {"a": 7.668, "b": 8.525, "c": 13.674, "beta": 122.91}, "sites": [["Ba", "4e", 0.0908, 0.0632, 0.2499], ["Ba", "4e", 0.264, 0.6895, 0.0828], ["Ba", "4e", 0.4011, 0.1852, 0.0803], ["P", "2a", 0, 0, 0], ["P", "4e", 0.3022, 0.0994, 0.7521], ["S", "2d", 0.5, 0, 0.5]], "relaxed_in": "r²SCAN+rVV10", "starting_structure": "a calculated one from the Alexandria database"}, "ground_state": {"method": "r²SCAN+rVV10", "program": "dft", "energy_above_hull_meV_per_atom": 108, "magnetic_order": "ferromagnetic", "kind_of_order_is_decided_in_this_method": false}, "notes_on_the_results": {"notes": ["The plasma frequency is 1.08 eV along b, 0.93 at 21° from [101] and 0.84 at 15° from [10−1], with a root mean square of 0.95.", "The resistivity times λ is 93.2 × 10⁻¹⁶ Ω m² along b, 120 at 11° from the normal to the ab plane and 161 at 11° from a, with a harmonic mean of 119.", "The mean plasma frequency is 0.90 eV for the majority spin and 0.32 eV for the minority spin, which add in squares. In these sums the two spins have 0.30 and 0.01 states per eV and atom, with root-mean-square velocities of 1.97 and 3.33 × 10⁵ m/s. With one relaxation time, the current's spin polarisation is 77%, in favour of the majority spin.", "The remaining notes are on the crystal's structure and ground state.", "The magnetic order is undecided, since a rougher run with opposed spins, which are slight within the atomic spheres, ended near or below parallel spins and wasn't followed up."]}, "run_times": {"this_property": ["r²SCAN+rVV10 single point with band energies, 19 runs (20 atoms, 120 k-points, spin-polarised): from 50 s (bands at 33 k-points) to 5.1 min (bands at 634 k-points) on 16 vCPUs, summing to 44 min.", "BoltzTraP2, band interpolation and Boltzmann transport, 5 runs (20 atoms, 10 bands): from 2 s (33 irreducible k-points) to 11 s (1,552 irreducible k-points) on 4 vCPUs (Intel Xeon), summing to 20 s.", "BoltzTraP2, band interpolation and Boltzmann transport (20 atoms, 10 bands, 4,440 irreducible k-points): 47 s on 32 vCPUs (Intel Xeon).", "Together these used 12 vCPU-hours."]}}